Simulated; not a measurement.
{"formula": "Rb3ZnBr6", "space_group": "Cmc2_1", "property": "relaxed structure and formation energy", "method": {"name": "r²SCAN+rVV10", "program": "dft"}, "notes": ["A learned potential took the relaxation's first steps, and DFT finished it. No distortion of lower symmetry was looked for, except any that an order of spins or orbitals brings, so the crystal may be unstable against one.", "The hull is built from a list of measured and predicted phases of these elements, in the same method. Most of those were relaxed by a learned potential and then loosely by DFT, which in a few left the potential's cell as it was.", "The states at the Fermi level are averaged over about 0.1 eV.", "A label such as Rb1 counts that element's sites, in the structure's order.", "The formation energy is relative to bcc Rb, hcp Zn and solid Br₂.", "Our list of phases has no other structure of this formula, so none was compared."], "caution": "Some of these results are doubtful; see the notes after them.", "values": {"formation_energy_eV_per_atom": -1.466, "energy_above_hull_meV_per_atom": 87, "cohesive_energy_eV_per_atom": 2.77, "band_gap_eV": 0.0, "states_at_fermi_level_per_eV_per_atom": 0.05, "unenhanced_sommerfeld_coefficient_mJ_per_K2_per_mol_of_atoms": 0.13, "density_g_per_cm3": 3.41, "volume_Å3_per_atom": 39.03, "magnetic_order": "none", "dimensions_of_bonding": 3, "is_polar": true, "nearest_neighbours_Å": {"Zn–Br": 2.39, "Br–Br": 3.03, "Rb–Br": 3.26}, "neighbours": {"Rb1": "7 Br at 3.28 to 3.50 Å", "Rb2": "6 Br at 3.26 to 3.48 Å", "Zn": "4 Br (1 at 2.39, 1 at 2.41 and 2 at 2.42 Å) [ZnBr₄ tetrahedron, angles 104 to 116°]", "Br1 and Br3": "1 Zn at 2.39 to 2.42 Å and 3 Rb at 3.26 to 3.46 Å", "Br2": "1 Zn at 2.41 Å and 2 Rb at 3.48 Å", "Br4": "2 Br at 3.03 Å (176° apart) and 4 Rb at 3.43 to 3.50 Å"}, "lowest_mixture_of_other_formulas": [{"formula": "Rb3ZnBr5", "space_group": "Pnma", "share_of_atoms": 0.45, "formation_energy_eV_per_atom": -1.713, "structure_is_from": "the Materials Project"}, {"formula": "Rb2ZnBr4", "space_group": "P2_1/m", "share_of_atoms": 0.35, "formation_energy_eV_per_atom": -1.627, "structure_is_by_analogy": true}, {"formula": "RbBr3", "space_group": "Pnma", "share_of_atoms": 0.2, "formation_energy_eV_per_atom": -1.063, "structure_is_by_analogy": true}], "energy_above_that_mixture_meV_per_atom": 87}, "structure": {"cell": {"a": 14.19, "b": 18.156, "c": 6.06}, "sites": [["Rb", "4a", 0, 0.1198, 0], ["Rb", "8b", 0.1818, 0.385, 0.0399], ["Zn", "4a", 0, 0.2968, 0.5903], ["Br", "4a", 0, 0.2879, 0.1963], ["Br", "4a", 0, 0.4267, 0.6751], ["Br", "8b", 0.144, 0.2357, 0.699], ["Br", "8b", 0.1575, 0.0028, 0.2725]], "relaxed_in": "r²SCAN+rVV10", "before_relaxation": {"source": "a calculated one from the Alexandria database", "space_group": "Cmc2_1", "cell": {"a": 14.654, "b": 18.981, "c": 6.168}, "sites": [["Rb", "4a", 0, 0.1169, 0], ["Rb", "8b", 0.1837, 0.3782, 0.0274], ["Zn", "4a", 0, 0.293, 0.5854], ["Br", "4a", 0, 0.2847, 0.1947], ["Br", "4a", 0, 0.4173, 0.6812], ["Br", "8b", 0.1396, 0.2321, 0.6997], ["Br", "8b", 0.1632, 0.0015, 0.2667]]}}, "notes_on_the_results": {"notes": ["No lower state came from starting with parallel spins.", "Its electrons could fill whole bands, but these overlap the next by at least 1.66 eV.", "In our runs, under 1% of the halogen-rich crystals that began from a measured structure were metals without moments. So the real crystal may distort, split its valences or take moments, and have a gap, though HSE06 seldom opened one in such a metal's own structure."], "on_the_method": {"known_error": "On compounds with a large volume per atom in our tests, it missed measured formation enthalpies by 0.06 eV per atom and volumes by 1.7% on average. Its competing phases and elements may have used any of our builds. Put on one zero, their energies agreed within 0.13 meV per atom in nine of ten, but about one magnetic run in fifty ended in another state."}}, "run_times": {"relaxation_and_ground_state": ["The learned potential PET-MAD, first guess at the structure, which DFT may not use (20 atoms): 16 s on 4 vCPUs (AMD EPYC).", "r²SCAN+rVV10 single point, 2 runs (20 atoms): 37 s (24 k-points, light settings) and 57 s (12 k-points, spin-polarised) on 4 vCPUs (Intel Xeon).", "r²SCAN+rVV10 single point, 2 runs (20 atoms, 24 k-points, spin-polarised, light settings): 15 to 16 s each on 16 vCPUs (Intel Xeon).", "r²SCAN+rVV10 relaxation, 2 runs (20 atoms): 56 s (54 k-points, 7 steps) and 60 s (120 k-points, 6 steps) on 16 vCPUs (Intel Xeon).", "r²SCAN+rVV10 single point with band energies (20 atoms, 72 k-points, bands at 72 k-points): 68 s on 16 vCPUs (Intel Xeon).", "Together these used 65 vCPU-minutes."]}}